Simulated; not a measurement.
{"series": "Ions by the loss of NH2 from Hf(NH2)3X, in the gas", "what_changes": "the ligand X", "about": "These values are gathered from the members' own records, and the series may have further members that aren't given here. A pair of members is compared in the methods that have both. The methods disagree on it if two put it in opposite orders, each by more than any stated margin, and it's otherwise too close to tell if one is within that margin. Signs are counted likewise. A percentage is null where the mean size is within the margin. Agreement between methods doesn't show that they're right.", "quantities": [{"quantity": "the threshold at 0 K of dissociative attachment, with the electron on what is lost, in eV", "methods_and_checks": ["A threshold is the least energy that an electron has to bring for the parts at rest, with no barrier or resonance calculated, and a negative one means that the step gives out energy. Single points in PySCF, in a triple-zeta basis with diffuse functions (quadruple zeta for CCSD(T)), on ωB97X-D3(BJ) structures, with a shared spin–orbit shift and, unless the value is vertical, zero-point energy. A member may never have been made. Each ion has the lowest form that any start reached. Other isomers weren't searched for, and may lie lower. Thresholds of attachment aren't checked against measurements."], "members": [{"member": "e⁻ + HfCp(NH2)3 → HfCp(NH2)2 + NH2⁻ (X = Cp)", "ωB97M-V": 3.75, "PBE0-D3(BJ)": 3.69, "r²SCAN-D4": 3.65, "B2GP-PLYP-D3(BJ)": 3.75}, {"member": "e⁻ + HfCl(NH2)3 → HfCl(NH2)2 + NH2⁻ (X = Cl)", "ωB97M-V": 3.98, "PBE0-D3(BJ)": 3.94, "r²SCAN-D4": 3.89, "B2GP-PLYP-D3(BJ)": 3.99, "CCSD(T)": 3.87}, {"member": "e⁻ + Hf(NH2)4 → Hf(NH2)3 + NH2⁻ (X = NH2, amido)", "ωB97M-V": 3.95, "PBE0-D3(BJ)": 3.87, "r²SCAN-D4": 3.81, "B2GP-PLYP-D3(BJ)": 3.95, "CCSD(T)": 3.82}, {"member": "e⁻ + Hf(NH2)3(NMe2) → Hf(NH2)2(NMe2) + NH2⁻ (X = NMe2, dimethylamido)", "ωB97M-V": 3.95, "PBE0-D3(BJ)": 3.86, "r²SCAN-D4": 3.81, "B2GP-PLYP-D3(BJ)": 3.93, "CCSD(T)": 3.82}], "agreement": {"margin": 0.05, "all methods": {"on_each_member's_sign": {"agree": 4, "disagree": 0}, "on_each_pair's_order": {"agree": 3, "disagree": 0, "too_close_to_tell": 3}}, "PBE0-D3(BJ) against ωB97M-V": {"on_each_member's_sign": {"agree": 4, "disagree": 0}, "on_each_pair's_order": {"agree": 3, "disagree": 0, "too_close_to_tell": 3}, "mean_difference": -0.0675, "mean_absolute_difference_as_percent_of_the_mean_size": 1.7, "mean_absolute_difference_in_changes_between_members_as_percent_of_their_mean_size": 24.6}, "r²SCAN-D4 against ωB97M-V": {"on_each_member's_sign": {"agree": 4, "disagree": 0}, "on_each_pair's_order": {"agree": 3, "disagree": 0, "too_close_to_tell": 3}, "mean_difference": -0.118, "mean_absolute_difference_as_percent_of_the_mean_size": 3.0, "mean_absolute_difference_in_changes_between_members_as_percent_of_their_mean_size": 27.5}, "B2GP-PLYP-D3(BJ) against ωB97M-V": {"on_each_member's_sign": {"agree": 4, "disagree": 0}, "on_each_pair's_order": {"agree": 3, "disagree": 0, "too_close_to_tell": 3}, "mean_difference": -0.0025, "mean_absolute_difference_as_percent_of_the_mean_size": 0.2, "mean_absolute_difference_in_changes_between_members_as_percent_of_their_mean_size": 13.0}, "CCSD(T) against ωB97M-V": {"on_each_member's_sign": {"agree": 3, "disagree": 0}, "on_each_pair's_order": {"agree": 0, "disagree": 0, "too_close_to_tell": 3}, "mean_difference": -0.123, "mean_absolute_difference_as_percent_of_the_mean_size": 3.1, "mean_absolute_difference_in_changes_between_members_as_percent_of_their_mean_size": null}}}, {"quantity": "the threshold at 0 K of dissociative ionisation, in eV", "methods_and_checks": ["A threshold is the least energy that an electron has to bring for the parts at rest, with no barrier or resonance calculated, and a negative one means that the step gives out energy. Single points in PySCF, in a triple-zeta basis with diffuse functions (quadruple zeta for CCSD(T)), on ωB97X-D3(BJ) structures, with a shared spin–orbit shift and, unless the value is vertical, zero-point energy. A member may never have been made. Each ion has the lowest form that any start reached. Other isomers weren't searched for, and may lie lower. The check that follows covers only the members that are marked as within it. On 16 measured thresholds of dissociative ionisation (of halomethanes, three hydrides and three carbonyls), ωB97M-V is off by a mean of 0.25 eV (2.1%), which passes the limit of 3% that was set beforehand, as do its trends."], "members": [{"member": "e⁻ + HfCp(NH2)3 → HfCp(NH2)2⁺ + NH2 + 2 e⁻ (X = Cp)", "ωB97M-V": 9.89, "PBE0-D3(BJ)": 9.74, "r²SCAN-D4": 9.78, "B2GP-PLYP-D3(BJ)": 9.89}, {"member": "e⁻ + HfCl(NH2)3 → HfCl(NH2)2⁺ + NH2 + 2 e⁻ (X = Cl)", "ωB97M-V": 11.07, "PBE0-D3(BJ)": 10.91, "r²SCAN-D4": 10.89, "B2GP-PLYP-D3(BJ)": 11.06, "CCSD(T)": 11.07}, {"member": "e⁻ + Hf(NH2)4 → Hf(NH2)3⁺ + NH2 + 2 e⁻ (X = NH2, amido)", "ωB97M-V": 10.39, "PBE0-D3(BJ)": 10.21, "r²SCAN-D4": 10.18, "B2GP-PLYP-D3(BJ)": 10.37, "CCSD(T)": 10.4}, {"member": "e⁻ + Hf(NH2)3(NMe2) → Hf(NH2)2(NMe2)⁺ + NH2 + 2 e⁻ (X = NMe2, dimethylamido)", "ωB97M-V": 10.19, "PBE0-D3(BJ)": 10.0, "r²SCAN-D4": 9.98, "B2GP-PLYP-D3(BJ)": 10.13, "CCSD(T)": 10.18}], "agreement": {"margin": 0.05, "all methods": {"on_each_member's_sign": {"agree": 4, "disagree": 0}, "on_each_pair's_order": {"agree": 6, "disagree": 0}}, "PBE0-D3(BJ) against ωB97M-V": {"on_each_member's_sign": {"agree": 4, "disagree": 0}, "on_each_pair's_order": {"agree": 6, "disagree": 0}, "mean_difference": -0.17, "mean_absolute_difference_as_percent_of_the_mean_size": 1.6, "mean_absolute_difference_in_changes_between_members_as_percent_of_their_mean_size": 3.7}, "r²SCAN-D4 against ωB97M-V": {"on_each_member's_sign": {"agree": 4, "disagree": 0}, "on_each_pair's_order": {"agree": 6, "disagree": 0}, "mean_difference": -0.178, "mean_absolute_difference_as_percent_of_the_mean_size": 1.7, "mean_absolute_difference_in_changes_between_members_as_percent_of_their_mean_size": 8.8}, "B2GP-PLYP-D3(BJ) against ωB97M-V": {"on_each_member's_sign": {"agree": 4, "disagree": 0}, "on_each_pair's_order": {"agree": 6, "disagree": 0}, "mean_difference": -0.0225, "mean_absolute_difference_as_percent_of_the_mean_size": 0.2, "mean_absolute_difference_in_changes_between_members_as_percent_of_their_mean_size": 5.1}, "CCSD(T) against ωB97M-V": {"on_each_member's_sign": {"agree": 3, "disagree": 0}, "on_each_pair's_order": {"agree": 3, "disagree": 0}, "mean_difference": 0.0, "mean_absolute_difference_as_percent_of_the_mean_size": 0.1, "mean_absolute_difference_in_changes_between_members_as_percent_of_their_mean_size": 2.3}}}, {"quantity": "the threshold at 0 K of dissociative attachment, with the electron on what remains, in eV", "methods_and_checks": ["A threshold is the least energy that an electron has to bring for the parts at rest, with no barrier or resonance calculated, and a negative one means that the step gives out energy. Single points in PySCF, in a triple-zeta basis with diffuse functions (quadruple zeta for CCSD(T)), on ωB97X-D3(BJ) structures, with a shared spin–orbit shift and, unless the value is vertical, zero-point energy. A member may never have been made. Each ion has the lowest form that any start reached. Other isomers weren't searched for, and may lie lower. Thresholds of attachment aren't checked against measurements."], "members": [{"member": "e⁻ + HfCl(NH2)3 → HfCl(NH2)2⁻ + NH2 (X = Cl)", "ωB97M-V": 4.11, "PBE0-D3(BJ)": 4.01, "r²SCAN-D4": 4.03, "B2GP-PLYP-D3(BJ)": 4.0, "CCSD(T)": 3.85}, {"member": "e⁻ + Hf(NH2)4 → Hf(NH2)3⁻ + NH2 (X = NH2, amido)", "ωB97M-V": 4.42, "PBE0-D3(BJ)": 4.26, "r²SCAN-D4": 4.26, "B2GP-PLYP-D3(BJ)": 4.28, "CCSD(T)": 4.12}, {"member": "e⁻ + Hf(NH2)3(NMe2) → Hf(NH2)2(NMe2)⁻ + NH2 (X = NMe2, dimethylamido)", "ωB97M-V": 4.42, "PBE0-D3(BJ)": 4.25, "r²SCAN-D4": 4.24, "B2GP-PLYP-D3(BJ)": 4.28, "CCSD(T)": 4.12}], "agreement": {"margin": 0.05, "all methods": {"on_each_member's_sign": {"agree": 3, "disagree": 0}, "on_each_pair's_order": {"agree": 2, "disagree": 0, "too_close_to_tell": 1}}, "PBE0-D3(BJ) against ωB97M-V": {"on_each_member's_sign": {"agree": 3, "disagree": 0}, "on_each_pair's_order": {"agree": 2, "disagree": 0, "too_close_to_tell": 1}, "mean_difference": -0.143, "mean_absolute_difference_as_percent_of_the_mean_size": 3.3, "mean_absolute_difference_in_changes_between_members_as_percent_of_their_mean_size": 22.6}, "r²SCAN-D4 against ωB97M-V": {"on_each_member's_sign": {"agree": 3, "disagree": 0}, "on_each_pair's_order": {"agree": 2, "disagree": 0, "too_close_to_tell": 1}, "mean_difference": -0.14, "mean_absolute_difference_as_percent_of_the_mean_size": 3.2, "mean_absolute_difference_in_changes_between_members_as_percent_of_their_mean_size": 32.3}, "B2GP-PLYP-D3(BJ) against ωB97M-V": {"on_each_member's_sign": {"agree": 3, "disagree": 0}, "on_each_pair's_order": {"agree": 2, "disagree": 0, "too_close_to_tell": 1}, "mean_difference": -0.13, "mean_absolute_difference_as_percent_of_the_mean_size": 3.0, "mean_absolute_difference_in_changes_between_members_as_percent_of_their_mean_size": 9.7}, "CCSD(T) against ωB97M-V": {"on_each_member's_sign": {"agree": 3, "disagree": 0}, "on_each_pair's_order": {"agree": 2, "disagree": 0, "too_close_to_tell": 1}, "mean_difference": -0.287, "mean_absolute_difference_as_percent_of_the_mean_size": 6.6, "mean_absolute_difference_in_changes_between_members_as_percent_of_their_mean_size": 12.9}}}]}